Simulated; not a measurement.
{"material": "amorphous SiO₂/largely crystalline HfO₂ with an oxide layer of 75% Ti and 25% Tc", "family": "dipole layers between amorphous silica and largely crystalline hafnia", "design": {"dopant": "Tc", "codopant": "Ti", "share": 75}, "added_cations_1e14_per_cm2": {"Tc": 1.81, "Ti": 5.44}, "method": "Learned potentials made this structure. NEP89 quenched the two films, and PET-MAD relaxed them, and then, with every mass set to 25 u, melted the middle of the stack at 5000 K, held it at 3200 K for 4.5 ps, cooled it to 1400 K in 9 ps and then to 100 K, and relaxed it. r²SCAN at 500 eV (PAW, Γ point, dipole correction) then relaxed it for up to 12 steps, towards 0.12 eV/Å. Atoms tagged 0 stayed where the potentials put them, and those tagged 2 moved as one body. The undoped stacks' and crystalline oxides' values were calculated beforehand in the DFT code, with the same PAW files. A threshold shift is the vacuum step of a blank, which is the same stack with a layer of HfO₂, less this stack's. In trials with Tc alone, no chain of bonds joined the silica to the hafnia in 8 of 11 cells. The shift of such a cell is that of two separate faces with the oxide between them, and not of a bonded gate stack.", "check_against_measurements": "This method missed its check: for six elements, differences between mean shifts were 0.32 V off, where 0.25 was allowed and predicting no change gives 0.44. That supports a large change's direction, and not its size. The other quantities are unchecked. No measured shift was compared for Tc. Measured with Ti alone, in other stacks: about +0.25 V for 1 nm of its oxide (Maeng et al., Applied Physics Letters 96, 082905, 2010).", "limits": "There is no silicon channel, gate metal or fixed charge, and the layer was put at the interface by hand. The potentials have no explicit long-range electrostatics. PET-MAD's energies favour large dipoles more than r²SCAN's do, so it probably exaggerates differences between layers. The slab's free faces can set its gap. The melt's height is fixed by an assumed volume for each oxide, which the added thickness mostly repeats.", "note": "This is one small glass. Its step scatters from glass to glass by 0.6 to 1.2 V, depending on the layer, so only the mean of many is a prediction. A state's shares are as the DFT code divides it among the atoms, and another division would give other shares.", "zero_of_the_shifts": "The blank only adds HfO₂ to HfO₂, which should shift nothing, yet its vacuum step lies 0.26 ± 0.05 V from that of the stack with no layer, for an unknown cause. So the zero of these shifts is unsure by about that much, and those from the blank were mostly more negative than the measured ones.", "threshold_shift_of_all_cells_V": {"mean": -0.349, "standard_error": 0.079, "cells": 114, "mean_from_the_stack_with_no_layer": -0.101}, "r2SCAN": {"vacuum_step_hafnia_less_silica_eV": -0.51, "slab_gap_eV": 0.84, "highest_filled_state_shares": {"O": 0.96, "Si": 0.0, "Hf": 0.04, "Ti": 0.0, "Tc": 0.0}, "lowest_empty_state_shares": {"O": 0.46, "Si": 0.0, "Hf": 0.03, "Ti": 0.01, "Tc": 0.5}, "threshold_shift_V": -0.886, "largest_force_left_eV_per_angstrom": 0.098, "dopants": {"Tc": {"effective_coordination_number": 4.33, "oxygen_bond_angstrom": 1.76, "share_of_its_oxygens_on_Si": 0.11, "share_of_its_oxygens_on_Hf": 0.44}, "Ti": {"effective_coordination_number": 4.01, "oxygen_bond_angstrom": 1.852, "share_of_its_oxygens_on_Si": 0.33, "share_of_its_oxygens_on_Hf": 0.67}}, "Si_O_Si_bridges": 42, "oxygens_on_one_Si": 12, "O_O_bonds": 0}, "structure_from_the_learned_potentials": {"cell_angstrom": [10.5, 10.5, 30.0], "elements": "O O Si O Si O O O O O Si Si O O O O O O O Si O O Si O O O O O Si O O O O Si O Si O Si O O Si O O O Si O O O Si O Si Si Si Si Si O O O O O O O O O Si Si Si Si O Si O Si O O O Hf O O O O O O O Hf Hf O O O O O Hf Hf O O O O O O Hf Hf O O Hf O Hf O O Hf Hf O Hf Hf O O Hf O Hf O O Hf O O O O O O Hf O Hf O O Hf O O O Hf O Hf Hf O O Hf Hf O O Ti Ti O O O Tc Tc Ti O Ti O O O O Ti O O O Ti O O O O O O O", "tags": "111011001000011111000100110010101011101010011011010000000011000001111111212212121112222111212211112111111221122112221222212122221122111211222112111111111111111111111111111", "positions_angstrom": [[0.877, 3.623, 11.828], [10.189, 4.237, 9.446], [1.157, 0.656, 9.313], [2.556, 7.418, 8.834], [1.899, 0.947, 14.244], [7.602, 9.771, 17.103], [2.048, 0.667, 8.007], [3.734, 3.728, 6.073], [1.318, 9.652, 9.939], [0.396, 8.59, 7.789], [4.088, 7.032, 8.484], [5.14, 9.681, 6.954], [4.251, 5.845, 7.396], [3.274, 0.861, 13.402], [4.968, 0.34, 11.649], [9.476, 5.327, 11.657], [0.238, 7.234, 10.06], [9.708, 7.905, 12.389], [7.866, 5.01, 7.684], [4.957, 4.532, 6.758], [5.914, 10.472, 8.156], [8.033, 0.097, 9.704], [1.022, 4.642, 8.647], [4.654, 8.32, 7.694], [8.566, 0.157, 14.84], [6.122, 8.972, 10.26], [7.579, 8.41, 7.985], [7.849, 2.363, 8.424], [9.926, 3.906, 11.018], [9.134, 9.117, 5.912], [0.708, 0.087, 13.465], [1.551, 3.405, 7.735], [7.0, 4.541, 9.974], [1.189, 8.236, 9.137], [6.277, 8.774, 12.93], [9.482, 6.905, 11.097], [4.002, 8.189, 11.867], [7.139, 3.821, 8.504], [1.911, 8.103, 13.482], [9.204, 5.132, 5.541], [2.175, 3.215, 10.85], [6.347, 9.361, 5.879], [3.873, 10.435, 6.281], [2.217, 4.51, 9.817], [5.351, 9.216, 11.691], [7.524, 7.031, 5.798], [6.333, 6.148, 11.989], [1.734, 1.779, 10.28], [2.306, 0.413, 6.423], [3.537, 2.845, 11.621], [7.704, 5.474, 6.136], [7.001, 9.549, 8.979], [0.225, 5.644, 5.929], [2.143, 3.384, 6.193], [7.676, 8.526, 6.359], [5.615, 3.677, 7.974], [6.231, 4.824, 5.729], [2.024, 1.841, 5.69], [5.23, 6.561, 9.603], [10.17, 1.106, 8.901], [0.423, 7.21, 5.473], [0.58, 5.734, 7.523], [1.295, 9.807, 5.758], [1.266, 4.502, 5.364], [0.193, 8.676, 6.198], [3.244, 7.283, 13.024], [6.618, 6.093, 10.417], [8.75, 1.545, 9.525], [8.049, 6.973, 10.292], [5.955, 3.395, 14.455], [9.034, 2.516, 10.863], [4.315, 1.615, 12.443], [9.162, 6.95, 22.801], [2.641, 4.702, 15.646], [7.412, 9.703, 24.575], [5.665, 8.414, 24.195], [3.647, 0.389, 20.837], [2.166, 4.43, 22.611], [2.204, 0.035, 15.59], [3.916, 2.02, 24.634], [0.443, 8.401, 20.882], [4.23, 5.778, 17.24], [0.484, 0.38, 20.963], [9.168, 3.172, 24.199], [0.414, 0.586, 23.1], [5.67, 4.422, 22.614], [0.418, 2.021, 24.628], [4.962, 3.081, 15.709], [1.63, 2.646, 19.815], [0.07, 0.72, 16.801], [9.163, 8.415, 24.193], [0.52, 2.051, 18.253], [3.909, 9.705, 24.569], [7.413, 7.263, 24.622], [5.874, 0.327, 15.408], [1.948, 5.477, 18.69], [5.94, 5.647, 19.075], [10.281, 9.029, 18.417], [7.414, 5.831, 23.095], [0.543, 7.039, 19.414], [7.478, 10.128, 19.952], [9.331, 1.246, 19.23], [3.687, 1.708, 19.239], [7.352, 7.471, 18.082], [2.085, 9.692, 20.504], [3.911, 7.265, 24.621], [3.914, 4.46, 24.567], [4.103, 6.82, 19.1], [8.8, 8.156, 16.654], [0.409, 9.706, 24.566], [3.912, 5.834, 23.095], [0.907, 5.379, 16.695], [8.891, 7.346, 20.038], [7.418, 2.018, 24.636], [3.914, 0.586, 23.107], [0.416, 4.461, 24.562], [6.051, 9.27, 18.472], [5.668, 9.673, 22.616], [2.164, 6.953, 22.797], [5.668, 3.169, 24.202], [2.167, 1.701, 22.813], [2.707, 2.484, 17.467], [5.664, 6.947, 22.805], [5.448, 0.692, 18.645], [2.161, 9.676, 22.611], [9.166, 4.426, 22.612], [2.167, 3.172, 24.197], [5.667, 1.698, 22.82], [2.177, 4.389, 20.524], [8.568, 4.864, 18.724], [9.164, 1.701, 22.815], [7.415, 0.584, 23.108], [5.271, 8.152, 19.883], [2.438, 7.961, 19.442], [4.561, 8.344, 17.342], [2.163, 8.417, 24.19], [2.039, 0.191, 18.578], [5.592, 4.103, 20.478], [0.413, 5.836, 23.089], [7.418, 4.459, 24.57], [9.158, 9.676, 22.614], [9.497, 9.723, 20.231], [6.422, 6.928, 13.793], [0.414, 7.265, 24.617], [5.422, 2.521, 13.194], [7.456, 1.364, 19.112], [1.138, 9.884, 16.932], [4.356, 7.261, 14.322], [10.064, 6.65, 17.505], [7.81, 7.4, 15.148], [7.385, 0.97, 15.718], [7.73, 6.14, 19.358], [3.89, 3.78, 16.947], [6.954, 2.648, 20.223], [3.75, 7.186, 16.174], [1.581, 2.544, 14.324], [0.602, 5.629, 20.896], [0.374, 5.194, 14.709], [10.434, 8.765, 15.508], [1.763, 4.408, 14.003], [3.916, 3.045, 20.825], [0.127, 3.713, 17.366], [7.597, 1.86, 17.282], [0.288, 8.826, 13.658], [7.356, 2.552, 14.798], [2.056, 7.374, 16.529], [4.774, 3.434, 18.562], [7.263, 5.538, 21.008], [2.756, 5.724, 12.928], [3.891, 5.633, 20.785], [6.206, 4.955, 14.355]]}, "structure_after_r2SCAN": {"cell_angstrom": [10.5, 10.5, 30.0], "elements": "O O Si O Si O O O O O Si Si O O O O O O O Si O O Si O O O O O Si O O O O Si O Si O Si O O Si O O O Si O O O Si O Si Si Si Si Si O O O O O O O O O Si Si Si Si O Si O Si O O O Hf O O O O O O O Hf Hf O O O O O Hf Hf O O O O O O Hf Hf O O Hf O Hf O O Hf Hf O Hf Hf O O Hf O Hf O O Hf O O O O O O Hf O Hf O O Hf O O O Hf O Hf Hf O O Hf Hf O O Ti Ti O O O Tc Tc Ti O Ti O O O O Ti O O O Ti O O O O O O O", "tags": "111011001000011111000100110010101011101010011011010000000011000001111111212212121112222111212211112111111221122112221222212122221122111211222112111111111111111111111111111", "positions_angstrom": [[0.824, 3.648, 11.767], [10.174, 4.211, 9.409], [1.138, 0.651, 9.301], [2.556, 7.418, 8.834], [1.742, 1.015, 14.044], [7.297, 9.83, 16.774], [2.048, 0.667, 8.007], [3.734, 3.728, 6.073], [1.308, 9.652, 9.939], [0.396, 8.59, 7.789], [4.088, 7.032, 8.484], [5.14, 9.681, 6.954], [4.251, 5.845, 7.396], [3.169, 0.929, 13.289], [4.823, 0.342, 11.498], [9.437, 5.346, 11.597], [0.24, 7.216, 10.033], [9.594, 7.968, 12.262], [7.866, 5.01, 7.684], [4.957, 4.532, 6.758], [5.914, 10.472, 8.156], [8.015, 0.093, 9.726], [1.022, 4.642, 8.647], [4.654, 8.32, 7.694], [8.369, 0.194, 14.559], [6.091, 8.959, 10.223], [7.579, 8.41, 7.985], [7.849, 2.363, 8.424], [9.866, 3.915, 10.973], [9.134, 9.117, 5.912], [0.581, 0.172, 13.205], [1.551, 3.405, 7.735], [7.008, 4.527, 9.973], [1.189, 8.236, 9.137], [6.068, 8.808, 12.876], [9.444, 6.911, 11.017], [3.86, 8.2, 11.67], [7.139, 3.821, 8.504], [1.779, 8.18, 13.33], [9.204, 5.132, 5.541], [2.129, 3.239, 10.798], [6.347, 9.361, 5.879], [3.873, 10.435, 6.281], [2.198, 4.554, 9.804], [5.22, 9.23, 11.584], [7.524, 7.031, 5.798], [6.341, 6.176, 11.916], [1.684, 1.793, 10.266], [2.306, 0.413, 6.423], [3.501, 2.898, 11.536], [7.704, 5.474, 6.136], [7.001, 9.549, 8.979], [0.225, 5.644, 5.929], [2.143, 3.384, 6.193], [7.676, 8.526, 6.359], [5.615, 3.677, 7.974], [6.231, 4.824, 5.729], [2.024, 1.841, 5.69], [5.233, 6.547, 9.575], [10.146, 1.083, 8.888], [0.423, 7.21, 5.473], [0.58, 5.734, 7.523], [1.295, 9.807, 5.758], [1.266, 4.502, 5.364], [0.193, 8.676, 6.198], [3.066, 7.314, 12.816], [6.623, 6.091, 10.354], [8.735, 1.534, 9.522], [8.039, 6.966, 10.181], [5.797, 3.42, 14.296], [9.0, 2.515, 10.85], [4.235, 1.627, 12.317], [8.797, 7.071, 22.511], [2.394, 4.782, 15.414], [7.047, 9.824, 24.285], [5.3, 8.535, 23.905], [3.3, 0.493, 20.556], [1.801, 4.551, 22.322], [1.962, 0.098, 15.397], [3.551, 2.141, 24.344], [0.099, 8.501, 20.598], [3.935, 5.826, 17.012], [0.138, 0.493, 20.663], [8.803, 3.292, 23.909], [0.049, 0.707, 22.811], [5.305, 4.543, 22.325], [0.053, 2.141, 24.338], [4.727, 3.065, 15.466], [1.321, 2.74, 19.54], [-0.245, 0.847, 16.538], [8.798, 8.536, 23.904], [0.12, 2.099, 18.084], [3.544, 9.825, 24.279], [7.048, 7.383, 24.332], [5.676, 0.435, 15.017], [1.644, 5.573, 18.435], [5.607, 5.735, 18.798], [9.91, 9.11, 18.148], [7.049, 5.952, 22.805], [0.242, 7.13, 19.131], [7.13, 10.167, 19.616], [8.945, 1.324, 19.01], [3.362, 1.814, 18.977], [7.011, 7.537, 17.766], [1.743, 9.793, 20.246], [3.546, 7.385, 24.331], [3.549, 4.58, 24.277], [3.757, 6.905, 18.826], [8.592, 8.238, 16.432], [0.044, 9.826, 24.276], [3.547, 5.954, 22.805], [0.617, 5.399, 16.455], [8.549, 7.42, 19.737], [7.053, 2.139, 24.346], [3.55, 0.707, 22.817], [0.051, 4.582, 24.273], [5.717, 9.338, 18.143], [5.303, 9.794, 22.327], [1.8, 7.073, 22.507], [5.303, 3.289, 23.912], [1.802, 1.821, 22.523], [2.448, 2.576, 17.197], [5.299, 7.067, 22.515], [5.095, 0.746, 18.357], [1.796, 9.797, 22.321], [8.801, 4.546, 22.322], [1.802, 3.293, 23.907], [5.302, 1.818, 22.53], [1.839, 4.485, 20.254], [8.196, 4.971, 18.403], [8.8, 1.822, 22.525], [7.05, 0.704, 22.818], [4.957, 8.236, 19.563], [2.114, 8.077, 19.159], [4.24, 8.399, 17.025], [1.798, 8.537, 23.901], [1.665, 0.309, 18.33], [5.262, 4.186, 20.22], [0.048, 5.956, 22.8], [7.054, 4.58, 24.28], [8.793, 9.796, 22.325], [9.136, 9.817, 20.014], [6.241, 6.948, 13.686], [0.049, 7.386, 24.327], [5.394, 2.51, 13.011], [7.062, 1.434, 18.856], [0.827, 10.015, 16.704], [4.146, 7.243, 14.111], [9.785, 6.7, 17.247], [7.697, 7.396, 14.935], [7.189, 0.986, 15.457], [7.375, 6.247, 19.077], [3.646, 3.823, 16.687], [6.59, 2.703, 20.004], [3.427, 7.193, 15.909], [1.402, 2.594, 14.154], [0.253, 5.736, 20.6], [0.128, 5.207, 14.467], [10.216, 8.876, 15.309], [1.538, 4.453, 13.772], [3.577, 3.151, 20.551], [-0.182, 3.764, 17.169], [7.272, 1.887, 17.048], [0.155, 8.924, 13.483], [7.232, 2.628, 14.639], [1.742, 7.363, 16.285], [4.516, 3.498, 18.309], [6.978, 5.59, 20.714], [2.526, 5.782, 12.689], [3.551, 5.731, 20.505], [5.992, 4.987, 14.243]]}, "run_times": ["melt and quench of 2 cells with the learned potential PET-MAD, 64 runs (171 atoms): 2,274 to 5,690 s each on 4 vCPUs (AMD EPYC, Intel Xeon).", "r²SCAN relaxation, 128 runs (171 atoms): 137 to 883 s each on 16 vCPUs (AMD EPYC, Intel Xeon).", "HSE06 single point, 3 runs (171 atoms): 1,009 to 1,162 s each on 16 vCPUs (AMD EPYC)."]}